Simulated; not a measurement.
{"formula": "MgTi2O5", "space_group": "Cmcm", "property": "relaxed structure and ground state", "method": {"name": "revPBE+D3", "program": "dft", "in_general": "The crystal is relaxed with density functional theory in a plane-wave PAW code, using revPBE+D3, with spin. That is revPBE, a GGA functional, with the D3(BJ) correction for dispersion forces. DFT starts from a learned potential's guess (PET-MAD or PET-OMat) where that lies near the starting structure, and from the starting structure too where the guess goes far. A few collinear magnetic orders are tried wherever a moment survives, and the relaxation keeps the starting symmetry unless such an order lowers it. All this is at 0 K, for perfectly ordered crystals, without zero-point energy, spin–orbit coupling or a Hubbard U.", "caveats": ["Real samples have Mg and Ti partly exchanged. This is the fully ordered structure."]}, "structure": {"cell": {"a": 3.729, "b": 9.753, "c": 10.03}, "sites": [["Mg", "4c", 0, 0.1969, 0.25], ["Ti", "8f", 0, 0.1319, 0.5674], ["O", "4c", 0, 0.7829, 0.25], ["O", "8f", 0, 0.0468, 0.1139], ["O", "8f", 0, 0.3153, 0.0619]], "relaxed_in": "revPBE+D3", "starting_structure": "a calculated one from the Materials Project", "before_relaxation": {"space_group": "Cmcm", "cell": {"a": 3.741, "b": 9.735, "c": 10.001}, "sites": [["Mg", "4c", 0, 0.1964, 0.25], ["Ti", "8f", 0, 0.1333, 0.5667], ["O", "4c", 0, 0.7832, 0.25], ["O", "8f", 0, 0.0469, 0.1132], ["O", "8f", 0, 0.3134, 0.0621]]}}, "values": {"volume_Å3_per_atom": 11.4, "density_g_per_cm3": 3.64, "formation_energy_eV_per_atom": -2.908, "band_gap_eV": 2.89, "least_direct_gap_eV": 2.92, "magnetic_order": "none"}, "notes_on_the_results": {"notes": ["Relaxed MgTi₂O₅: space group Cmcm, 16 atoms in the primitive cell, 11.40 Å³ per atom, 3.64 g/cm³", "Neighbours: Mg has 6 O (2 at 2.00, 2 at 2.04 and 2 at 2.21 Å). Ti has 6 O at 1.80 to 2.21 Å [TiO₆ octahedron, uneven bonds, angles 77 to 105°]. O1 has 2 Ti at 2.01 Å and 2 Mg at 2.04 Å. O2 has 2 Ti at 1.80 and 2.00 Å and 1 Mg at 2.00 Å. O3 has 3 Ti (2 at 1.94 and 1 at 2.21 Å, the nearest two 149° apart) and 1 Mg at 2.21 Å. The shortest Ti–Ti distance is 2.91 Å, Mg–Ti 3.10 Å and Mg–Mg 3.73 Å.", "Formation energy: −2.908 eV per atom, from hcp Mg (space group P6_3/mmc), ω-Ti (space group P6/mmm; revPBE+D3 puts this form 19 meV per atom lower than hcp Ti) and O₂ molecules.", "Magnetism: no moments survive from a start with parallel spins.", "Band gap (revPBE+D3): 2.89 eV, indirect, from Γ to the zone-boundary point k = (0, 1, 0). The least direct gap is 2.92 eV, at Γ. Here k is in the reciprocal axes of the conventional cell."]}, "run_times": {"this_calculation": ["revPBE+D3 single point, 2 runs (16 atoms): 21 s (240 k-points) and 26 s (48 k-points, spin-polarised) on 4 vCPUs (Intel Xeon).", "revPBE+D3 relaxation (16 atoms, 48 k-points, 6 steps): 45 s on 4 vCPUs (Intel Xeon).", "revPBE+D3 single point with band energies, 2 runs (16 atoms, 48 k-points): 9 s (bands at 8 k-points) and 27 s (bands at 84 k-points) on 4 vCPUs (Intel Xeon).", "s-dftd3, D3 dispersion energies at several volumes (16 atoms): 2 s on 4 vCPUs (AMD EPYC).", "Together these used 8.7 vCPU-minutes."]}}